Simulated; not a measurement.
{"formula": "SrAgF4", "space_group": "I4_1/a", "property": "magnetic ground state among collinear orders", "method": {"name": "r²SCAN", "program": "dft", "known_error": "On insulators without a U in our tests, it told rightly whether a magnet has a net moment or is an antiferromagnet in 124 of 135, missed measured ordered moments by 0.4 μB on average, and gave an order to 9 of 22 that really have none. Its competing phases and elements may have used any of our builds. Put on one zero, their energies agreed within 0.13 meV per atom in nine of ten, but about one magnetic run in fifty ended in another state."}, "notes": ["The moments are spins alone, and a site's is that within a sphere whose radius is about 0.4 of its atom's shortest bond."], "caution": "Some of these results are doubtful; see the notes after them.", "structure": {"origin_choice": 2, "cell": {"a": 5.982, "c": 10.001}, "sites": [["Ag", "4a", 0, 0.25, 0.125], ["Sr", "4b", 0, 0.25, 0.625], ["F", "16f", 0.1348, 0.0679, 0.8403]], "relaxed_in": "r²SCAN", "starting_structure": "a calculated one from the Alexandria database"}, "values": {"magnetic_order": "antiferromagnetic", "kind_of_order_is_decided_in_this_method": true, "net_moment_μB_per_formula_unit": 0.0, "site_moments_μB": {"Ag": [0.57, -0.57], "F": [0.1, -0.1]}, "list_of_orders": [{"order": "the ground state's order (spins opposed in all of the Ag–Ag pairs at 3.90 Å and none at 5.98 Å)", "energy_meV_per_magnetic_atom": -1.5}, {"order": "spins opposed in 1/4 of the Ag–Ag pairs at 3.90 Å and half at 5.98 Å", "energy_meV_per_magnetic_atom": -1.1}, {"order": "spins opposed in half of the Ag–Ag pairs at 3.90 Å and none at 5.98 Å", "energy_meV_per_magnetic_atom": -0.8}, {"order": "spins opposed in half of the Ag–Ag pairs at 3.90 Å and all at 5.98 Å", "energy_meV_per_magnetic_atom": -0.8}, {"order": "parallel spins", "energy_meV_per_magnetic_atom": 0}]}, "ground_state": {"method": "r²SCAN", "program": "dft", "energy_above_hull_meV_per_atom": 85}, "notes_on_the_results": {"notes": ["By their coarse meshes of k-points, the list's energies can be several meV off.", "The crystal lies 85 meV per atom above another structure of this formula, one built by analogy with a form of SrCuF₄, in space group I4/mcm.", "Spins are opposed in all of the Ag–Ag pairs at 3.90 Å. The spins form alternating (001) layers, 2.5 Å apart.", "This is the lowest state found from seven collinear starts. The list's distances and energies, per Ag, are from rougher runs with fewer k-points, on the structure relaxed from parallel spins. With the full k-points, and relaxed only where that promised a gain, this state lies 1.5 meV per Ag below parallel spins. Relaxing this order promised next to no gain, so its structure is the one to which the parallel start relaxed. The list leaves out further states, from −0.7 up.", "Without a U, the gap in r²SCAN of a compound with moments on an open d shell can be several times too narrow."]}}